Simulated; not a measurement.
{"formula": "SnTeSe4", "space_group": "C2/m", "property": "orbital make-up of the electronic states", "method": {"name": "r²SCAN+rVV10, with Löwdin's projections of the states", "program": "our DFT code", "known_error": "In our tests on 61 crystals, our DFT code and VASP agreed within 0.05 eV on a centre and 1 point on a share nine times in ten, but another choice of orbitals often changes a share by 10 to 60% of itself, and typically moves a centre by 0.1 eV, or by 0.3 for an early metal's d and 0.7 for a metal's p."}, "notes": ["Our DFT code projects the states on free atoms' orbitals, made orthogonal by Löwdin's method, and our own script averages over energy, so counts and shares are approximate.", "A shell's centre is the mean energy of the middle 80% of its filled states, over all its element's atoms, and its marks are the means around their 10% and 90% points. Its count includes its share of the bonds, so a formally empty shell has one too.", "Energies are from the valence-band top, and states are counted down to −17 eV. A shell may have gaps between its marks, so its centre is a mean and needn't be a level. Weight in a distant band can pull a mark far out, and the centre too.", "The shares of the highest filled and the lowest empty state are means over any states that are degenerate with them. Those within 0.3 eV can differ, since a flatter band nearby can outweigh that state.", "The rest of the states lies in shells that aren't named, such as most elements' outer s, or in no orbital, as between the atoms.", "These states are calculated without spin–orbit coupling, which would split Se 4p, Sn 5p and Te 5p."], "caution": "The crystal's structure or ground state is in some doubt; see the notes after the results.", "structure": {"cell": {"a": 12.688, "b": 3.883, "c": 6.71, "beta": 100.12}, "sites": [["Sn", "2a", 0, 0, 0], ["Te", "2d", 0, 0.5, 0.5], ["Se", "4i", 0.1316, 0, 0.3676], ["Se", "4i", 0.3716, 0, 0.114]], "relaxed_in": "r²SCAN+rVV10", "starting_structure": "a calculated one from the Open Quantum Materials Database"}, "values": {"filled_shells": {"Sn 5s": {"electrons_per_atom": 1.3, "centre_eV": -8.02, "lower_mark_eV": -13.7, "upper_mark_eV": -6.1}, "Sn 5p": {"electrons_per_atom": 2.1, "centre_eV": null, "lower_mark_eV": null, "upper_mark_eV": -2.3}, "Te 5s": {"electrons_per_atom": 2.0, "centre_eV": -11.52, "lower_mark_eV": -15.0, "upper_mark_eV": -2.9}, "Te 5p": {"electrons_per_atom": 3.2, "centre_eV": null, "lower_mark_eV": null, "upper_mark_eV": -2.9}, "Se 4p": {"electrons_per_atom": 4.4, "centre_eV": -2.66, "lower_mark_eV": -5.8, "upper_mark_eV": -0.9}}, "shares_within_0.3_eV_of_the_valence_band_top_percent": {"Se 4p": 84, "Te 5s": 12, "Te 5p": 1, "Sn 5p": 1, "the rest": 2}, "shares_within_0.3_eV_of_the_conduction_band_bottom_percent": {"Se 4p": 55, "Sn 5s": 31, "Te 5p": 5, "Sn 5p": 1, "the rest": 7}, "shares_of_the_highest_filled_state_percent": {"Se 4p": 85, "Te 5s": 13, "the rest": 1}, "shares_of_the_lowest_empty_state_percent": {"Se 4p": 53, "Sn 5s": 32, "Te 5p": 6, "the rest": 8}}, "ground_state": {"method": "r²SCAN+rVV10", "program": "our DFT code", "energy_above_hull_meV_per_atom": 15, "magnetic_order": "none"}, "notes_on_the_results": {"notes": ["Part of Sn 5p lies far down, among the s bands, which pull its lower mark down to −13.6 eV, and can pull its centre too, which comes out at −5.72 eV, so neither is given as a value.", "Part of Te 5p lies far down, among the s bands, which pull its lower mark down to −10.4 eV, and can pull its centre too, which comes out at −4.96 eV, so neither is given as a value.", "The remaining notes are on the crystal's structure and ground state.", "The crystal's relaxation began in space group P-1 with 6 atoms in the primitive cell, and ended within 0.03 Å of the higher symmetry of space group C2/m.", "In r²SCAN+rVV10, a gap as narrow as this crystal's is often half the real one, or less."]}, "run_times": {"this_property": ["Our DFT code, r²SCAN+rVV10 single point with density of states (6 atoms, 200 k-points, 1,215-point k-mesh for the density of states): 27 s on 16 vCPUs (AMD EPYC)."]}}